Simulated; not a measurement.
{"formula": "Cu10Zn4FeGe5S20", "space_group": "C2", "property": "band gap and magnetic moments under pressure", "method": {"name": "r²SCAN, from cells of slightly less and more volume with the shape and atoms relaxed, at 0 K", "program": "dft", "known_error": "In our tests of r²SCAN on nine mostly stiff crystals without moments, the gap's dE/d ln V was on average 1.0 eV from the measured one and its dE/dP 7 meV per GPa, though a soft crystal's error per GPa can be many times that, and those tests say nothing of a magnet's slopes."}, "notes": ["The remaining notes are on the crystal's structure and ground state.", "r²SCAN can choose the wrong magnetic order, or give one to a crystal that really has none."], "caution": "Some of these results are doubtful; see the notes after them.", "values": {"gap_slope_with_pressure_meV_per_GPa": -5.9, "gap_slope_with_log_volume_eV": 0.49, "least_direct_gap_slope_with_log_volume_eV": null, "log_moment_slope_with_log_volume": 0.12, "hydrostatic_bulk_modulus_GPa": 83.3}, "structure": {"cell": {"a": 11.836, "b": 5.285, "c": 23.651, "beta": 90.05}, "sites": [["Cu", "4c", 0.0011, -0.0006, 0.2501], ["Cu", "4c", 0.0981, 0.5, 0.8506], ["Cu", "4c", 0.1008, 0.4996, 0.35], ["Cu", "4c", 0.1986, 0.9981, 0.9506], ["Cu", "4c", 0.2003, 0.9997, 0.4499], ["Zn", "4c", 0.0996, 0.9994, 0.6], ["Zn", "4c", 0.2015, 0.4994, 0.2], ["Fe", "2a", 0, 0.4997, 0], ["Ge", "2b", 0, 0.4994, 0.5], ["Ge", "4c", 0.1013, 0.9996, 0.1001], ["Ge", "4c", 0.1989, 0.4992, 0.7001], ["S", "4c", 0.0483, 0.2421, 0.1741], ["S", "4c", 0.0491, 0.2569, 0.6769], ["S", "4c", 0.0483, 0.7553, 0.9239], ["S", "4c", 0.0535, 0.7414, 0.4262], ["S", "4c", 0.1453, 0.741, 0.7741], ["S", "4c", 0.1511, 0.7571, 0.2769], ["S", "4c", 0.1517, 0.2457, 0.0261], ["S", "4c", 0.15, 0.2571, 0.523], ["S", "4c", 0.2475, 0.2413, 0.3737], ["S", "4c", 0.2484, 0.2561, 0.877]], "relaxed_in": "r²SCAN", "starting_structure": "a calculated one from the Alexandria database"}, "ground_state": {"method": "r²SCAN", "program": "dft", "energy_above_hull_meV_per_atom": 4, "band_gap_eV": 0.8, "magnetic_order": "antiferromagnetic"}, "notes_on_the_results": {"notes": ["Those differ slightly, which adds to the error of any difference between the runs, and can by itself fail a check.", "With 2% less and more volume (steps of 0.02 in ln V), and the shape and atoms relaxed, in the same magnetic order, the pressure changes by +1.75 and −1.59 GPa, which is a bulk modulus of 83.3 GPa. Each 1% of volume changes a by 0.35%, b by 0.32% and c by 0.33%, and the angles too.", "The r²SCAN gap changes by −11 meV when squeezed and by +9 meV when stretched, so dE/d ln V is 0.49 eV and dE/dP is −5.9 meV per GPa.", "The least direct gap is given no slope, since the cell folds the bands of a smaller one.", "The integral of the spin density's size, which is 0.10 μB per atom, changes by −0.26% when squeezed and by +0.22% when stretched, so d ln m/d ln V is 0.12.", "A slope of under 1 eV in the volume is within the method's error, so even its sign is unsure.", "The remaining notes are on the crystal's structure and ground state.", "Without a U, the gap in r²SCAN of a compound with moments on an open d shell can be several times too narrow."]}, "run_times": {"this_property": ["r²SCAN relaxation in a fixed cell, 7 runs (80 atoms, 32 k-points, spin-polarised): from 44 min (4 steps) to 3.0 h (5 steps) on 16 vCPUs, summing to 15 h.", "r²SCAN relaxation in a fixed cell, 2 runs (80 atoms, 32 k-points, spin-polarised): 7.3 min (3 steps) and 9.4 min (1 step) on 16 vCPUs.", "r²SCAN single point with band energies, 3 runs (80 atoms, 32 k-points, bands at 34 k-points, spin-polarised): 3.9 to 16 min each on 16 vCPUs, summing to 32 min.", "Together these used 254 vCPU-hours."]}}